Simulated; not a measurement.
{"formula": "Hg4ZnTe5", "space_group": "R3m", "property": "pair of antisites", "of": {"defect": "Hg and Zn on each other's sites", "charge": 0}, "method": {"name": "r²SCAN+rVV10 supercell, relaxed in a fixed cell", "program": "dft", "known_error": "It wasn't checked against measurement; in our tests larger cells changed it by up to 0.52 eV, and may change it by more where the two atoms aren't neighbours or leave their sites."}, "notes": ["Two nearby atoms of unlike elements, from among Hg, Te and Zn, were exchanged in a supercell of 70 atoms that repeats every 12.0 Å, and all atoms were relaxed in the fixed cell.", "An element's sites are numbered in the order in which the structure lists them.", "The values leave out spin–orbit coupling."], "caution": "The crystal's structure or ground state is in some doubt; see the notes after the results.", "values": {"energy_to_exchange_two_nearby_atoms_eV": -0.21}, "structure": {"cell": {"a": 4.548, "c": 55.91}, "sites": [["Hg", "3a", 0, 0, 0], ["Hg", "3a", 0, 0, 0.1967], ["Hg", "3a", 0, 0, 0.4015], ["Hg", "3a", 0, 0, 0.5984], ["Zn", "3a", 0, 0, 0.7998], ["Te", "3a", 0, 0, 0.1462], ["Te", "3a", 0, 0, 0.3513], ["Te", "3a", 0, 0, 0.5482], ["Te", "3a", 0, 0, 0.7527], ["Te", "3a", 0, 0, 0.9497]], "relaxed_in": "r²SCAN+rVV10", "starting_structure": "a calculated one from the Materials Project"}, "ground_state": {"method": "r²SCAN+rVV10", "program": "dft", "energy_above_hull_meV_per_atom": 14, "magnetic_order": "none"}, "notes_on_the_results": {"notes": ["The cheapest pair is Hg3–Zn (4.48 Å), whose exchange takes −0.21 eV. Since that is below zero, the crystal is lower with some atoms exchanged than in this order.", "The mean distance to the atoms that were nearest to each site goes from 2.81 to 2.64 Å with Zn on Hg3's site (4 Te) and from 2.70 to 2.87 Å with Hg on Zn's site (4 Te).", "A learned potential (PET-OMat) gave DFT its first guesses, and found no other low minimum by pushing the atoms around this pair, leaving aside any in which it goes back. Also relaxed: Hg2–Zn (4.42 Å), at the same energy; Hg1–Zn (7.89 Å), 0.01 eV higher; Hg4–Zn (7.83 Å), 0.01 eV higher. Further pairs were relaxed only with that potential, which puts Hg4–Te5 (2.81 Å), Hg1–Te2 (2.81 Å), Hg1–Te5 (2.81 Å) and 15 more higher, though it can misrank them, but can't rule out Hg1–Te3 (7.13 Å) and Hg3–Te5 (7.12 Å).", "The remaining notes are on the crystal's structure and ground state.", "The ground state's bands, in r²SCAN+rVV10, touch or overlap only slightly, and that functional can close a real gap."]}, "run_times": {"this_property": ["The learned potential PET-OMat, relaxations of a supercell with an antisite pair (70 atoms, 24 defect positions): 99 s on 16 vCPUs (AMD EPYC).", "r²SCAN+rVV10 relaxation in a fixed cell, 5 runs (70 atoms, 12 k-points): from 2.2 min (4 steps) to 3.3 min (5 steps) on 16 vCPUs (AMD EPYC), summing to 13 min.", "r²SCAN+rVV10 single point, 6 runs: from 57 s (10 atoms, 525 k-points) to 7.3 min (70 atoms, 75 k-points) on 16 vCPUs (AMD EPYC), summing to 36 min.", "r²SCAN+rVV10 single point (10 atoms, 84 k-points): 41 s on 4 vCPUs (AMD EPYC).", "Together these used 14 vCPU-hours.", "Its runs, timed or not, include those on the perfect crystal."]}}